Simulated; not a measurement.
{"formula": "V5GaAl2", "space_group": "I4/mmm", "property": "plasma frequency and Fermi velocity", "method": {"name": "r²SCAN", "program": "The DFT code and BoltzTraP2 26.3.1", "known_error": "In our tests on 28 metals, its plasma frequencies missed the measured ones by 13% in the median and were mostly too high, most of all in the magnets Fe and FeSn, at 1.7 and 2.6 times the measured."}, "notes": ["BoltzTraP2 interpolated the bands from 2236 irreducible k-points. The sums over the Fermi surface are at 300 K, without spin–orbit coupling. The plasma frequency is Drude's, unscreened. All electrons are taken to have one mean free path λ, which isn't calculated. Correlations that make electrons heavier are left out.", "These are the figures of the magnetic order that is given, and can change much with that order."], "caution": "The crystal's structure or ground state is in some doubt; see the notes after the results.", "structure": {"cell": {"a": 3.695, "c": 16.377}, "sites": [["V", "2a", 0, 0, 0], ["V", "8g", 0, 0.5, 0.1256], ["Ga", "2b", 0, 0, 0.5], ["Al", "4e", 0, 0, 0.249]], "relaxed_in": "r²SCAN", "starting_structure": "a calculated one from the Alexandria database"}, "values": {"plasma_frequency_eV": 3.22, "rms_fermi_velocity_1e5_m_per_s": 2.53, "resistivity_times_mean_free_path_1e-16_ohm_m2": 13.2, "lowest_plasma_frequency_eV": 3.14, "highest_plasma_frequency_eV": 3.26, "resistivity_times_mean_free_path_along_best_axis_1e-16_ohm_m2": 12.5, "resistivity_times_mean_free_path_along_worst_axis_1e-16_ohm_m2": 14.9}, "ground_state": {"method": "r²SCAN", "program": "dft", "energy_above_hull_meV_per_atom": 64, "magnetic_order": "antiferromagnetic"}, "notes_on_the_results": {"notes": ["The plasma frequency is 3.26 eV in the ab plane and 3.14 along c, with a root mean square of 3.22. On their own k-mesh, these sums have 0.86 states per eV and atom at the Fermi level.", "The resistivity times λ is 12.5 × 10⁻¹⁶ Ω m² in the ab plane and 14.9 along c, with a harmonic mean of 13.2.", "The remaining notes are on the crystal's structure and ground state.", "DFT often gives a metal weak moments that the real one lacks, so this one's may not be real."]}, "run_times": {"this_property": ["r²SCAN single point with band energies, 9 runs (8 atoms, 800 k-points, spin-polarised): from 18 s (bands at 128 k-points) to 41 s (bands at 746 k-points) on 16 vCPUs (Intel Xeon), summing to 4.1 min.", "BoltzTraP2, band interpolation and Boltzmann transport, 4 runs (8 atoms, 14 bands): from 5 s (128 irreducible k-points) to 29 s (2,236 irreducible k-points) on 4 vCPUs (AMD EPYC), summing to 48 s.", "Together these used 69 vCPU-minutes."]}}